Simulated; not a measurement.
{"formula": "Cu2MgSnTe4", "space_group": "I-4", "property": "surface energy and band edges", "of": {"face": "(0 0 1)", "terminations": ["half a plane of CuSn, with 2 Te at 1.57 Å beneath it as cut", "half a plane of CuSn, with 2 Te at 1.57 Å beneath it as cut"]}, "method": {"name": "r²SCAN+rVV10 on a slab, with HSE06 for the band edges that are marked so", "program": "dft", "known_error": "In our tests on ten faces, ionisation energies were on average 0.4 eV off in HSE06 and 0.8 in r²SCAN, and up to 1.1 and 1.7 too low (MgO), and seven faces' affinities 0.3 and 0.4 eV off on average, and up to 0.9 and 1.2; the surface energy is untested."}, "notes": ["The cut leaves half of one plane on each side, and a face that ends in a whole plane can have very different values.", "The cut breaks 5.2 Cu–Te (2.58 Å) and 5.2 Sn–Te (2.80 Å) bonds per nm², for the two new faces together.", "The slab's two sides end in the same planes, but their atoms may lie differently, so its energy and stress are their means, and any pair of numbers has one for each.", "The slab is bare and stoichiometric. A learned potential (PET-OMat) chose its cut and starting positions, from which r²SCAN+rVV10 relaxed it, with its middle held. A reconstruction may have been missed.", "The remaining notes are on the crystal's structure and ground state.", "The ground state's two gaps alone don't show whether spin–orbit coupling has inverted the bands.", "r²SCAN+rVV10 puts Cu's and Ag's filled d levels too high, so such a compound's gap is typically 0.6 to 1.1 eV too narrow, and can close.", "With spin–orbit coupling a gap in r²SCAN+rVV10 is usually too narrow, unless the bands are inverted, so it needn't be nearer the real one than the gap without."], "caution": "Some of these results are doubtful; see the notes after them.", "values": {"mean_surface_energy_J_per_m2": 0.61, "ionisation_energy_eV": [5.09, 4.89], "electron_affinity_eV": [4.88, 4.68], "ionisation_energy_hse06_eV": [5.4, 5.15], "electron_affinity_hse06_eV": [4.69, 4.44], "mean_tensile_surface_stress_averaged_over_directions_N_per_m": 0.7, "outer_atoms_move_out_from_slab_middle_A": [{"Cu": -2.6, "Sn": -1.11}, {"Cu": -2.33, "Sn": -0.59}]}, "structure": {"cell": {"a": 6.178, "c": 12.358}, "sites": [["Cu", "2a", 0, 0, 0], ["Cu", "2c", 0, 0.5, 0.25], ["Mg", "2b", 0, 0, 0.5], ["Sn", "2d", 0, 0.5, 0.75], ["Te", "8g", 0.2196, 0.2509, 0.1233]], "relaxed_in": "r²SCAN+rVV10", "starting_structure": "a calculated one from the Open Quantum Materials Database", "slab": {"atoms": 64, "thickness_A": 24.7, "surface_cell": {"a": 6.18, "b": 12.36, "gamma": 90.0}}}, "ground_state": {"method": "r²SCAN+rVV10", "program": "dft", "energy_above_hull_meV_per_atom": 30, "magnetic_order": "none"}, "notes_on_the_results": {"notes": ["Relaxing forms new Cu–Cu bonds of 2.36 Å.", "It moves Cu atoms by up to 2.7 Å, so the values are of a face that has rearranged, and may no longer end as it was cut.", "The values leave out spin–orbit coupling, which takes the crystal's gap from 0.21 to 0.06 eV, and can move both band edges. If it inverts the bands, the real face may have states that cross the gap.", "Another cut of this face, which the learned potential puts about as low or lower, wasn't calculated to the end or failed a check."]}, "run_times": {"this_property": ["The learned potential PET-OMat, first guess at the structure, which DFT may not use (8 atoms): 7 s on 4 vCPUs (AMD EPYC).", "The learned potential PET-OMat, screening and relaxations of candidate slabs, 5 runs (at most 128 atoms): from 56 s (1 face) to 3.6 min (14 faces) on 16 vCPUs, summing to 9.4 min.", "r²SCAN+rVV10 single point, 44 runs: from 15 s (16 atoms, 90 k-points) to 6.3 min (80 atoms, 32 k-points, cell with vacuum) on 16 vCPUs, summing to 67 min.", "r²SCAN+rVV10 single point, 5 runs (8 atoms): from 22 s (140 k-points) to 40 s (150 k-points) on 4 vCPUs, summing to 2.5 min.", "r²SCAN+rVV10 relaxation in a fixed cell, 14 runs (cell with vacuum): from 26 s (24 atoms, 9 k-points, 5 steps) to 7.3 min (80 atoms, 15 k-points, 11 steps) on 16 vCPUs, summing to 29 min.", "r²SCAN+rVV10 single point with band energies, 2 runs (bands at 17 k-points, cell with vacuum): 2.5 min (40 atoms, 45 k-points) and 3.8 min (64 atoms, 15 k-points) on 16 vCPUs (AMD EPYC).", "r²SCAN+rVV10 single point with band energies (8 atoms, 75 k-points, bands at 1 k-point): 11 s on 4 vCPUs (AMD EPYC).", "HSE06 single point with band energies (8 atoms, 75 k-points, bands at 2 k-points): 18 s on 16 vCPUs (AMD EPYC).", "HSE06 single point (8 atoms, 75 k-points): 53 s on 16 vCPUs (AMD EPYC).", "HSE06 single point with band energies (8 atoms, 75 k-points, bands at 3 k-points): 40 s on 16 vCPUs (AMD EPYC).", "HSE06 single point, 5 runs (cell with vacuum): from 1.7 min (24 atoms, 9 k-points) to 7.9 min (48 atoms, 6 k-points) on 16 vCPUs (AMD EPYC), summing to 21 min.", "Together these used 36 vCPU-hours.", "These runs were for 9 cuts of its faces together."]}}